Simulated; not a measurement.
{"formula": "BaPt2Si2", "space_group": "C2/m", "property": "optical response and colour of a metal", "method": {"name": "r²SCAN", "program": "dft", "known_error": "In our tests on 21 metals, its reflectance near 633 nm missed the measured one by 4 percentage points in the median, but by 19 to 28 in copper, TiN and AuAl₂, and in an earlier test by 38 in VN."}, "notes": ["The spectrum is that of independent particles, without local fields or spin–orbit coupling. The free electrons' damping isn't calculated, but taken as 0.1 eV. The transitions between bands are smeared by 0.1 eV, and their lifetimes, which would smooth peaks and dips, are left out.", "A reflectance is a flat surface's at normal incidence, and the colour is that of its mirror reflection in daylight. They and ε are means over polarisations. The film is free-standing and has that mean ε, and the sunlight is AM1.5G. The sphere is far smaller than the wavelength, and a value for a range is a mean over photon energy.", "The lowest plasmon is taken as the first energy at which ε₁ rises through zero with an ε₂ under 2, or under 5 if that zero is sharp. The strongest peak of energy loss can lie far higher. Over 8 eV ε₁ often grazes zero, so the plasmon can be many eV wide, and another zero could have counted. Its energy hasn't been tested against measurement."], "caution": "The crystal's structure or ground state is in some doubt; see the notes after the results.", "structure": {"cell": {"a": 5.589, "b": 6.927, "c": 6.262, "beta": 112.12}, "sites": [["Ba", "2a", 0, 0, 0], ["Pt", "4h", 0, 0.2081, 0.5], ["Si", "4i", 0.3728, 0, 0.6477]], "relaxed_in": "r²SCAN", "starting_structure": "a guess, made by putting other elements into a known structure and scaling its cell"}, "values": {"unscreened_plasma_energy_of_free_electrons_eV": 3.3, "least_unscreened_plasma_energy_over_polarisations_eV": 3.1, "polarisation_of_plasmon_and_onset": "in the direction in which the crystal conducts best", "lowest_plasmon_eV": 12.55, "interband_onset_eV": null, "reflectance_percent": {"450 nm": 39, "550 nm": 43, "633 nm": 44, "650 nm": 45}, "permittivity_at_633_nm": {"ε1": 3.7, "ε2": 15}, "interband_ε2": {"0.5 eV": 10, "0.75 eV": 10, "1 eV": 11, "1.25 eV": 11, "1.5 eV": 16, "2 eV": 15, "3 eV": 8.7, "5 eV": 6.5}, "colour_CIELAB": {"L*": 72, "a*": -2, "b*": 4, "C*": 5}, "sunlight_absorbed_by_an_opaque_piece_percent": 56, "daylight_through_a_10_nm_film_percent": 31, "width_of_hyperbolic_range_eV": 0.0, "absorption_of_a_small_sphere_in_water_um2_per_um3": {"400 to 700 nm": 18, "700 to 1350 nm": 6.8}, "mean_interband_ε2_from_800_to_2500_nm": 11}, "ground_state": {"method": "r²SCAN", "program": "dft", "energy_above_hull_meV_per_atom": 101, "magnetic_order": "none"}, "notes_on_the_results": {"notes": ["The free electrons' plasma energy is 3.30 eV (3.6 at 40° from c, 3.2 at 18° from a and 3.1 along b). The plasmon is given for light polarised in the direction in which the crystal conducts best. That polarisation's ε₁ first rises through zero at 1.12 eV, but with an ε₂ of 11 that is too damped to count as a plasmon. The lowest zero that is sharp, or has little loss, is the plasmon at 12.55 eV.", "Up to 8 eV, the mean ε₂ of the transitions between bands has local peaks of 18 at 1.7 eV and 9.2 at 4.2 eV. For light polarised in the direction in which the crystal conducts best, the ε₂ of the transitions between bands is already over 1 at 0.3 eV, the lowest energy that is looked at, so no onset is given. A clear window, in which it stays under 1 just above the plasmon, is looked for only where the plasmon lies under 5 eV.", "At 633 nm, by axis, ε is 1.7 + 7.5i perpendicular to the ab plane, 4.0 + 22i along b and 5.4 + 17i along a. Depending on the polarisation, the reflectance runs from 33 to 53%, a contrast of 19 points by the unrounded values.", "The absorption of a small sphere of it in water has no strong, clear peak between 0.5 and 5 eV, but rises to 63 μm² per μm³ by 5 eV. The sphere's plasmon needs ε₁ near −3.5 and a small ε₂.", "From 4.05 eV to 8 eV, the highest that is looked at, ε₁ is negative for one polarisation and positive for another, and that is the widest of several such stretches. But to count as hyperbolic it has to be larger in size than ε₂ in both, and no such range is 0.05 eV wide. Within that stretch it comes nearest at 5.88 eV, where ε is −1.2 + 5.6i along b and 2.2 + 4.6i nearly perpendicular to the ab plane.", "The remaining notes are on the crystal's structure and ground state.", "The crystal's relaxation moved far from the starting structure.", "The crystal lies 101 meV per atom above another structure of this formula, one built by analogy with a form of BaRu₂Ge₂, in space group C2/c."]}, "run_times": {"this_property": ["r²SCAN single point with independent-particle optics (5 atoms, 640 k-points, 77 bands, k·p interpolation between the k-points): 97 s on 4 vCPUs (Intel Xeon)."]}}